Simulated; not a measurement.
{"formula": "SnO2", "space_group": "P4_2/mnm", "property": "sound speeds, the Debye temperature, and rough estimates of the thermal conductivity", "method": {"name": "Christoffel's equation for sound, starting from the crystal as relaxed in MS2", "program": "VASP 6.6.1", "run_in": "MS2", "by_quantity": ["Debye temperature, longitudinal speed of sound, transverse speed of sound: MS2, from the elastic constants"], "in_general": "The elastic constants, from strained cells in the ground state's own method, give the speeds and the Debye temperature. Cahill's model gives the conductivity of a glass, and Slack's formula a rough one for the crystal, with no scattering calculated and the anharmonicity guessed from Poisson's ratio. In our test on 51 measured crystals, with r²SCAN's elastic constants, Slack's was typically off by a factor of 2.6, either way. The ground state's own program gives the stresses. Our own scripts fit the elastic constants to them, and apply the published formulas."}, "structure": {"cell": {"a": 4.792, "c": 3.225}, "sites": [["Sn", "2a", 0, 0, 0], ["O", "4f", 0.3064, 0.3064, 0]], "relaxed_in": "MS2", "starting_structure": "a measured one from the Crystallography Open Database"}, "values": {"longitudinal_sound_speed_of_a_polycrystal_in_km/s": 6.74, "shear_sound_speed_of_a_polycrystal_in_km/s": 3.66, "Debye_mean_of_the_sound_speeds_in_km/s": 3.98, "highest_sound_speed_in_any_direction_in_km/s": 7.65, "lowest_sound_speed_in_any_direction_in_km/s": 2.38, "acoustic_impedance_of_a_polycrystal_in_MRayl": 45.5, "Debye_temperature_from_the_elastic_constants_in_K": 512, "least_lattice_thermal_conductivity_at_300_K_by_Cahill's_model_in_W/(m_K)": 1.2, "lattice_thermal_conductivity_at_300_K_by_Slack's_formula_in_W/(m_K)": 16.7}, "notes_on_the_results": {"notes": ["Sound, from the elastic constants by VASP's MS2: in a polycrystal 6.74 km/s lengthwise and 3.66 in shear, from a bulk modulus of 186 GPa, a shear modulus of 90.5 GPa and a density of 6.76 g/cm³. Its acoustic impedance is 45.5 MRayl.", "The three waves' speeds in km/s are 5.84, 5.33 and 3.63 along a; 7.65, 3.63 and 3.63 along c. Over all directions they range from 2.38 to 7.65.", "Debye temperature: 512 K, from a mean speed of 3.98 km/s, which is over the single crystal's directions and weights the slowest waves most.", "Cahill's model gives 1.20 W/(m K) at 300 K for the conductivity that its lattice would have as a glass, which is roughly the least that it could have.", "Slack's formula gives 17 W/(m K) at 300 K, for 6 atoms in the primitive cell and a Grüneisen parameter of 1.72, which is only guessed from Poisson's ratio, 0.29. No scattering of phonons was calculated."]}, "run_times": {"this_calculation": ["The learned potential PET-OMat, finite-difference Hessian to precondition DFT's relaxation, 4 runs (6 atoms): 9 s each on 4 vCPUs (AMD EPYC), summing to 36 s.", "VASP, MS2 relaxation in a fixed cell for the elastic constants, 2 runs (6 atoms, 216 k-points): 2.9 min (4 steps) and 3.6 min (5 steps) on 16 vCPUs (AMD EPYC).", "VASP, MS2 relaxation in a fixed cell for the elastic constants, 2 runs (6 atoms, 216 k-points, 2 steps): 2.9 to 3.1 min each on 4 vCPUs (AMD EPYC).", "Together these used 2.2 vCPU-hours."]}}